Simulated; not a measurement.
{"material": "amorphous In₄₆Sn₂₉Ga₂₅ oxide", "family": "amorphous oxide semiconductors", "design": {"base": "In", "second": "Sn", "second_percent": 29, "third": "Ga", "third_percent": 25, "fourth": null, "fourth_percent": 0}, "nominal_atomic_percent": {"Ga": 9.45, "In": 17.39, "O": 62.19, "Sn": 10.96}, "method": "One cell of this glass, which learned potentials quenched from the melt and DFT then relaxed. One cell's values scatter about the glass's. Springs kept the hot anions from pairing. So fast a quench leaves more disorder than a real glass has, and the composition may really crystallise or unmix. VASP then calculated the cells in r²SCAN+rVV10 at one k-point, without spin. A cell counts as relaxed if no force is over 0.15 eV/Å. A learned potential proposes how the ions follow a strain or a field, and directions in which it slides are pinned. That can leave one cell's modulus a fifth too high. The moduli are Voigt's averages, an upper bound. Neighbours are counted within 1.32 times the cation's usual distance to its three nearest anions, and their means are over the cations. The mean bond length averages each kind of bond's median. The formation energy is from the elements' crystals and molecules, whose runs had their own cutoff and k-meshes, with no correction. The electrons' responses are plain r²SCAN's. ε∞ is from our DFT code, by perturbation theory on a 3×3×3 mesh, with the cells as VASP had relaxed them. The ions' part of κ is VASP's, with Born charges from a finite field at one k-point. The spectrum is VASP's, of independent electrons on a 3×3×3 mesh, with the empty bands raised by HSE06's shift. Tauc's line is fitted where α is 30,000 to 200,000 per cm, and no gap is given where it ends well below the cells' lowest transitions. The index is at 633 nm, from our DFT code's ε∞, with that spectrum's dispersion.", "check_against_measurements": {"summary": "Against measurements on dense films and bulk glasses of oxides and oxynitrides, this method's mean error, and its root-mean-square error in a change, were: density 1% low and 5% (45 cases); Young's modulus 18% low and 21% (29 cases); index 1% high and 3% (34 cases); dielectric constant κ 3% low and 37% (76 cases); Tauc gap 13% low and 23% (31 cases, and 1 with no value). Over amorphous materials of all sorts, they were 1% high and 2% for 50 bond lengths, and 1% high and 13% for 53 coordination numbers. No formation energy or thermal conductivity was compared. Those cases had ε∞ from VASP's finite field at one k-point, so the index and κ with our DFT code's ε∞ haven't been compared with measurements.", "properties": {"density": {"bar": "met", "least_change_taken_as_resolved": "12%"}, "Young's modulus": {"bar": "missed, with an error in a change of 21% (23% among films), against a bar of 11% and 64% for predicting no change", "least_change_taken_as_resolved": "26%"}, "refractive index": {"bar": "missed, with an error in a change of 4.1% among films, against a bar of 3.5% and 19% for predicting no change", "least_change_taken_as_resolved": "7%"}, "dielectric constant κ": {"bar": "missed, with an error in a change of 37% (45% among films), against a bar of 15% and 90% for predicting no change", "least_change_taken_as_resolved": "57%"}, "mean bond length": {"bar": "missed, with an error in a change of 2.7% among films, against a bar of 2% and 22% for predicting no change", "least_change_taken_as_resolved": "4%"}, "mean coordination number": {"bar": "missed, with an error in a change of 13% (15% among films), against a bar of 10% and 69% for predicting no change", "least_change_taken_as_resolved": "17%"}}}, "atoms_in_the_cell": {"Ga": 10, "In": 18, "O": 64, "Sn": 11}, "density_g_per_cm3": 6.41, "youngs_modulus_gpa": 122.875, "mean_coordination": 5.487, "mean_bond_length_angstrom": 2.074, "formation_energy_ev_per_atom": -1.832, "static_dielectric_constant": 13.71, "refractive_index": 2.103, "bulk_modulus_gpa": 115.584, "shear_modulus_gpa": 46.444, "electronic_dielectric_constant": 4.205, "hse06_gap_between_levels_at_gamma_ev": 2.457, "failures": [], "structure_from_the_learned_potential": {"cubic_cell_side_angstrom": 10.983, "positions_angstrom": {"Ga": [[0.092, 5.929, 3.283], [8.281, 8.521, 0.341], [6.638, 7.039, 2.49], [1.72, 8.219, 6.237], [5.426, 9.697, 1.501], [10.099, 7.325, 6.424], [2.068, 6.261, 8.4], [2.164, 9.735, 0.841], [7.845, 5.857, 10.397], [3.452, 7.362, 2.798]], "In": [[10.22, 3.817, 1.186], [5.55, 1.444, 3.721], [6.92, 3.015, 8.776], [1.354, 1.554, 9.565], [3.684, 3.151, 7.367], [0.584, 7.247, 0.47], [10.145, 3.942, 5.82], [5.517, 3.745, 1.144], [0.983, 0.779, 6.318], [10.612, 9.386, 9.128], [7.876, 1.322, 0.859], [3.15, 10.441, 4.237], [9.126, 1.034, 8.002], [5.781, 0.315, 6.936], [2.206, 4.113, 0.326], [4.451, 7.591, 6.278], [6.975, 8.727, 8.416], [2.221, 3.398, 3.798]], "O": [[10.582, 5.617, 7.109], [5.682, 6.138, 5.424], [7.42, 0.95, 2.895], [1.327, 2.905, 1.957], [8.167, 7.41, 6.723], [1.24, 0.347, 0.475], [9.953, 0.837, 5.996], [3.529, 3.743, 5.413], [5.366, 10.086, 8.872], [7.113, 9.915, 0.718], [4.051, 5.061, 0.324], [6.007, 9.06, 6.46], [1.604, 10.093, 2.695], [5.584, 4.352, 7.702], [6.266, 5.293, 2.862], [0.324, 8.219, 7.546], [8.321, 1.908, 9.865], [0.621, 4.567, 4.438], [0.838, 5.402, 1.468], [3.378, 5.616, 3.33], [1.578, 8.94, 10.126], [7.338, 1.707, 7.176], [9.608, 8.945, 5.32], [2.918, 0.149, 9.042], [7.71, 6.895, 1.045], [8.647, 9.973, 8.448], [5.772, 1.716, 0.351], [9.451, 5.072, 10.676], [7.326, 10.841, 5.26], [5.023, 1.854, 8.417], [5.784, 6.878, 8.103], [7.496, 8.24, 3.477], [9.31, 2.762, 4.223], [10.134, 10.787, 3.236], [4.347, 3.08, 2.841], [7.566, 3.387, 1.622], [3.447, 8.314, 4.443], [3.475, 7.2, 9.399], [4.015, 10.037, 0.212], [2.588, 6.593, 6.691], [0.463, 3.396, 10.217], [5.089, 7.92, 2.0], [8.312, 5.011, 5.372], [10.077, 8.757, 0.076], [0.709, 6.093, 9.587], [10.098, 3.027, 7.692], [0.121, 0.309, 8.435], [6.372, 4.715, 10.321], [4.416, 0.728, 5.406], [3.096, 2.379, 10.523], [1.864, 2.21, 7.458], [6.372, 3.239, 4.581], [9.896, 1.795, 1.463], [8.158, 4.908, 8.437], [1.33, 9.882, 5.356], [0.496, 7.316, 4.958], [2.383, 7.938, 1.427], [8.021, 7.56, 9.696], [1.624, 1.363, 4.187], [9.461, 5.101, 2.729], [3.047, 4.669, 8.729], [10.743, 7.62, 2.514], [3.195, 9.098, 7.136], [4.664, 10.77, 2.775]], "Sn": [[10.31, 4.621, 8.905], [4.417, 0.928, 10.127], [7.628, 8.86, 5.273], [4.749, 5.574, 9.391], [0.608, 0.997, 2.273], [7.926, 4.082, 3.517], [8.807, 0.852, 4.369], [7.071, 5.63, 6.871], [0.045, 9.065, 3.853], [4.882, 4.642, 4.264], [3.404, 9.21, 9.127]]}}, "structure_relaxed_by_dft": {"cubic_cell_side_angstrom": 10.968, "positions_angstrom": {"Ga": [[0.096, 5.929, 3.297], [8.287, 8.521, 0.365], [6.619, 7.038, 2.496], [1.74, 8.201, 6.19], [5.418, 9.69, 1.512], [10.103, 7.278, 6.399], [2.034, 6.264, 8.361], [2.151, 9.715, 0.827], [7.836, 5.855, 10.389], [3.435, 7.346, 2.791]], "In": [[10.2, 3.814, 1.207], [5.54, 1.451, 3.721], [6.906, 3.005, 8.797], [1.339, 1.547, 9.551], [3.676, 3.137, 7.362], [0.554, 7.226, 0.473], [10.153, 3.884, 5.818], [5.511, 3.748, 1.142], [0.986, 0.768, 6.319], [10.597, 9.354, 9.091], [7.868, 1.309, 0.862], [3.141, 10.446, 4.245], [9.113, 1.028, 7.984], [5.778, 0.327, 6.939], [2.198, 4.113, 0.319], [4.464, 7.589, 6.27], [6.957, 8.727, 8.43], [2.226, 3.396, 3.792]], "O": [[10.607, 5.577, 7.098], [5.691, 6.133, 5.418], [7.396, 0.932, 2.889], [1.333, 2.897, 1.953], [8.173, 7.381, 6.713], [1.224, 0.348, 0.459], [9.948, 0.875, 5.974], [3.537, 3.726, 5.41], [5.354, 10.081, 8.883], [7.103, 9.922, 0.713], [4.04, 5.066, 0.318], [6.005, 9.058, 6.473], [1.609, 10.077, 2.682], [5.573, 4.347, 7.699], [6.255, 5.287, 2.864], [0.352, 8.171, 7.523], [8.314, 1.879, 9.856], [0.624, 4.538, 4.442], [0.847, 5.393, 1.491], [3.366, 5.602, 3.341], [1.572, 8.926, 10.089], [7.326, 1.725, 7.175], [9.606, 8.898, 5.278], [2.91, 0.165, 9.013], [7.715, 6.888, 1.065], [8.646, 9.943, 8.369], [5.776, 1.73, 0.337], [9.449, 5.077, 10.685], [7.34, 10.831, 5.284], [5.016, 1.857, 8.419], [5.792, 6.87, 8.112], [7.368, 8.321, 3.483], [9.303, 2.753, 4.19], [10.123, 10.773, 3.222], [4.344, 3.077, 2.836], [7.562, 3.378, 1.63], [3.437, 8.311, 4.441], [3.467, 7.199, 9.362], [3.999, 10.033, 0.22], [2.609, 6.575, 6.655], [0.459, 3.39, 10.203], [5.062, 7.9, 1.964], [8.321, 4.986, 5.387], [10.078, 8.782, 0.078], [0.691, 6.091, 9.58], [10.072, 3.009, 7.703], [0.125, 0.288, 8.405], [6.358, 4.715, 10.316], [4.415, 0.738, 5.413], [3.093, 2.377, 10.522], [1.85, 2.219, 7.449], [6.37, 3.236, 4.588], [9.885, 1.784, 1.451], [8.159, 4.91, 8.45], [1.315, 9.866, 5.338], [0.514, 7.277, 4.908], [2.349, 7.91, 1.423], [8.032, 7.568, 9.693], [1.627, 1.36, 4.182], [9.444, 5.11, 2.74], [3.025, 4.667, 8.711], [10.674, 7.616, 2.486], [3.199, 9.104, 7.108], [4.64, 10.771, 2.777]], "Sn": [[10.29, 4.611, 8.904], [4.408, 0.926, 10.121], [7.63, 8.854, 5.297], [4.728, 5.571, 9.371], [0.612, 0.999, 2.263], [7.918, 4.084, 3.523], [8.797, 0.845, 4.349], [7.071, 5.611, 6.872], [0.054, 9.051, 3.814], [4.88, 4.638, 4.269], [3.39, 9.21, 9.101]]}}, "run_times": ["r²SCAN response to a field in our DFT code, 4 runs (98 to 103 atoms): 29 to 32 s each on one H100."]}